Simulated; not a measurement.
{"title": "A matched pair for the selective deposition of HfO₂: HfCp(NMe₂)₃, with iPrOH as the inhibitor, on W(110) and on Si₃N₄", "precursor": "HfCp(NMe₂)₃ [(cyclopentadienyl)tris(dimethylamido)hafnium]", "inhibitor": "iPrOH [isopropanol]", "co-reactant": "H₂O [water]", "series": ["Selective deposition: each precursor, after iPrOH [isopropanol], on two surfaces. The first is bare W(110), and the second is amorphous Si₃N₄ with 4.3 NH₂ and 4.3 NH per nm²", "Selective deposition: HfCp(NMe₂)₃ [(cyclopentadienyl)tris(dimethylamido)hafnium], after each inhibitor, on two surfaces. The first is bare W(110), and the second is amorphous Si₃N₄ with 4.3 NH₂ and 4.3 NH per nm²"], "method": "Plane-wave PAW DFT, on periodic slabs. Learned potentials quenched any glass and proposed the poses and paths, and r²SCAN+rVV10 refined the lowest, so it gives the structures, bond lengths and charges. The other functionals' energies are single points on those structures, with hybrids only where the slab has a gap. A lower pose or path may exist, and only a few sorts of first reaction were searched. On a layer those were up to three sorts at what is left of the surface, and one attack on the inhibitor.", "known_errors": "Such calculations failed our test of whether they predict a measured selectivity. A kinetic rule, which we fixed beforehand, turned their energies into a call of growth on one surface, on the other, or with no selectivity. It was right for 22 of 50 published cases (44%), where always saying “no selectivity” is right for 25. Of the 25 selective cases it got 6 and had 3 backwards, and it called 9 of the other 25 selective. Where all the functionals agreed it was right for 19 of 38. On 24 further cases it got 11, as does that same guess. This tests the slabs, the energies and that rule together, and says nothing of any one energy's accuracy. The simpler comparisons of rates that are given here weren't tested themselves, and neither they nor the methods' agreement should be read as a forecast of whether or where a film grows. Each surface is one small, ideal patch, which is taken to stay as it is. A rate is that of the most reactive site that was found, however scarce, so a face with few such sites can seem as reactive as one with many. Steps, grain boundaries, dirt, later reactions, the precursor's decomposition in the gas and the growth of nuclei are left out, so a ratio of first steps' rates isn't a film's selectivity. This method's transition states missed our check against measurements: r²SCAN+rVV10 put 18 of 19, mostly of small molecules on silicon and metals, lower against the gas than experiments do, and was off by 0.38 eV on average (76% of their mean size, or 3.7 decades in a rate at 250 °C), and rev-vdW-DF2 by 0.30 eV (59%). A second check judged r²SCAN+rVV10's mean errors by pass marks that we fixed beforehand. Its measurements are mostly of small molecules, and its desorptions mostly of weakly bound ones, near 200 K. The 55 free-energy barriers to desorption from metals were 22% off, mostly too high, which passes, but is no better than guessing one value for all (rev-vdW-DF2 was 30% off, mostly too low, and misses). Without Au and Ag r²SCAN+rVV10's error is 32%, which would miss. The 31 on bare oxides and graphite were 18% off, which passes (rev-vdW-DF2 was 29% off, and misses). The 20 prefactors of desorption were 1.5 decades off, mostly too high, which only just passes, but is no better than guessing one value for all. The 16 free-energy barriers to a first reaction on metals were 26% off, mostly too low, which misses (rev-vdW-DF2 was 26% off, mostly too low, and misses). The 14 free-energy barriers to a layer's decomposition on metals were 51% off, mostly too high, which misses, and is no better than guessing one value for all (rev-vdW-DF2 was 50% off, and misses). The worst was four times too high, in a perfect layer that left its fragments no free site, and 3 more layers gave no value. The 10 chances that a precursor reacts at a collision were 4.2 decades off, too high in 8, which misses, and is no better than guessing one value for all (rev-vdW-DF2 was 4.0 decades off, too high in 8, and misses). About half of those references are our estimates from the dose that saturates a face, whereas the calculation is for its best site. The 12 chances that H₂ or CH₄ reacts at a collision with a metal were 1.6 decades off, too high in 12, which passes (rev-vdW-DF2 was 1.0 decades off, too high in 10, and passes). The 43 full layers' densities were 27% off, which misses. On metals the outcome was right for 42 of 43 molecules that react on heating, and 18 of 27 that leave whole, which misses. Another 5 of its slowest cases hadn't ended. No rate was checked for a precursor of Mo, Ru or Hf, on a native oxide, or for any precursor on a layer. The Si₃N₄ slab isn't in its lowest form. The values here count from the slab as it was prepared, unless they say otherwise.", "definitions": "Energies are electronic ones, in eV, with no zero-point term. A binding energy, a top and a reaction energy count from the surface and the molecule apart, and are negative where they lie lower. A reaction's top is its highest saddle, or what stands in for one, and its products may lie higher still. Its barrier is that top above the whole molecule's bound state, as it's given. No barrier was searched between that state and the gas or a path's start, so the desorption barrier is taken as the binding's size. A reaction's values are those of the site where its path was followed, and its product may lie lower at another. A table of the fastest reaction's rates takes each method's own fastest at each temperature. But on a layer each reaction's way in from the gas was followed too, and gives the top where it's the harder step. A layer's loss counts from the intact layer, with any co-reactant apart. It's that of one of the better-held molecules, so a weaker one may go sooner, and the last ones later. A method that has no value for it is given r²SCAN+rVV10's in the fates. Those and the uptakes are a freshly dosed layer's, before any co-reactant. A star marks what is bound to the surface, and ·H a molecule or ligand that has taken up a hydrogen.", "rates": {"about": "Rates are by transition-state theory, from each named method's energies on r²SCAN+rVV10's structures, with a value for each temperature. The spread is the range of the methods' logarithms. rev-vdW-DF2 and optB88-vdW are close kin, so their agreement shows little. Gases are ideal, with their translation, rigid rotation, symmetry number and spin. Calculated vibrations are r²SCAN+rVV10's harmonic ones, of the whole molecule and of the surface's light atoms that it engages. A small imaginary one counts as real, and any under 50 cm⁻¹ is raised to that. Estimated vibrations come from a rule of ours, which turns a gas's rigid motions into soft vibrations and is fitted to calculated ones, so their prefactors are only typical ones. On 919 calculated states, most of them outside that fit, it misses the free energy's thermal part by 12% on average (about 13-fold in a rate at 280 °C), and by far more with bulky ligands, so it's shifted to match a like calculated state where there is one. For a bulky precursor that is bonded or reacting on an insulator's layer, that shift instead comes from fits of ours to how tightly its structure is held, made on about 4,000 calculated states. With each face left out in turn, they miss those states' thermal part by 5% on average (about threefold in a rate at 250 °C). They're less sure in the most crowded states, and at a top that is no saddle. On a conductor's layer the same fits are used, and are less sure, since they were made on insulators. They're corrected there by half of their mean miss on the clean face, for that precursor or else for others. Every site is taken to cover 0.2 nm², to match the calculated one, to ignore its neighbours and to trap each molecule that strikes it while it's empty. Desorption follows from that by detailed balance. “At once” marks a constant over kT/h, about 10¹³ s⁻¹, where this theory fails and no spread is given. A reaction's rate is how fast an unreacted site is converted for good, if that were its only reaction. A product can fall back until its by-product leaves, or until a further step uses it up, which is assumed to take a second. Only the time that a site spends unreacted is counted, so a rate can exceed that step's. A layer's group that leaves as a molecule counts as lost only once it's in the gas. An H atom that splits off an arriving molecule on a metal is assumed not to return. The rate includes the wait for a molecule, so it can't exceed the collisions, and methods that all reach that limit may still differ on the barrier. Tunnelling, other conformers and a weakly bound molecule's free gliding are left out, so the spread isn't the whole error. These are single steps on an ideal face, and not rates of growth.", "celsius": [150, 250, 350], "pressures_Pa": {"precursor": 10, "inhibitor": 100, "co-reactant": 100}}, "surfaces": {"W(110)": {"is": "bare W(110)", "work_function_eV": {"r²SCAN+rVV10": 4.99}}, "Si₃N₄": {"is": "amorphous Si₃N₄ with 4.3 NH₂ and 4.3 NH per nm²", "note": "This is one patch of 1.2 nm² of one glass, whose sites differ from each other and from other patches'. Its top has tetrahedra that share an edge, which may be unusually reactive.", "slab's_band_edges_from_the_vacuum_eV": {"r²SCAN+rVV10": {"highest_filled": -4.53, "lowest_empty": -0.76}, "HSE06-D3(BJ)": {"highest_filled": -5.15, "lowest_empty": -0.75}}}}, "precursor_on_the_clean_surfaces": {"W(110)": {"cell": "1.13 nm², 64 atoms before the gas, 3×3 k-points and 510 eV", "doubts": ["Some of these results are doubtful; see the notes after them."], "whole_molecule": {"held_by": "3 bonds between its Hf and the face's W, 7 bonds between its C and the face's W and 2 bonds between its N and the face's W", "shortest_distances_Å": {"its Hf to the face's W": 2.91, "its C to the face's W": 2.22, "its N to the face's W": 2.3}, "its_most_stretched_bond": "Hf–C, by 90%", "bader_charge_of_the_bound_molecule_e": -1.34, "binding_energy_eV": {"r²SCAN+rVV10": -4.46, "rev-vdW-DF2": -3.85, "optB88-vdW": -3.6, "spread": "0.86 eV (19%)"}, "vibrations": "calculated", "desorption": {"log10_prefactor_per_second_at_250_C": 22.3, "log10_rate_constant_per_second": {"r²SCAN+rVV10": [-31.5, -21.2, -14.2], "rev-vdW-DF2": [-24.2, -15.3, -9.3], "optB88-vdW": [-21.2, -12.9, -7.2], "spread": [10.3, 8.3, 7.0]}}}, "fastest_reaction_by_r²SCAN+rVV10_at_250_C": {"equation": "HfCp(NMe₂)₃ → C₁₁H₂₂HfN₃* + H*, by C–H scission", "doubts": ["Its top is the highest structure on the lowest way through all that DFT's search calculated, and may be no true saddle.", "Some of these results are doubtful; see the notes after them."], "sort": "scission of one of its C–H bonds", "lengths_at_its_top_Å": {"C–H, parting": 1.48}, "bader_charge_of_the_gas's_atoms_at_its_end_e": -2.16, "barrier_eV": {"r²SCAN+rVV10": 0.51, "rev-vdW-DF2": 0.52, "optB88-vdW": 0.62, "spread": "0.11 eV (22%)"}, "vibrations": "calculated", "log10_prefactor_per_second_at_250_C": 12.9, "notes_on_the_results": {"doubts": ["An approximate top stands in for its transition state, so its rate is rough.", "On its path the molecule comes near its periodic image, so the values include that contact."]}}, "log10_rate_of_the_fastest_reaction_per_site_per_second": {"r²SCAN+rVV10": [4.1, 4.1, 4.0], "rev-vdW-DF2": [4.1, 4.1, 4.0], "optB88-vdW": [4.1, 4.1, 4.0], "spread": [0.0, 0.0, 0.0]}, "other_reactions": [{"equation": "HfCp(NMe₂)₃ → Hf(C₅H₅)(NMe₂)₂* + NMe₂*", "doubts": ["Some of these results are doubtful; see the notes after them."], "notes_on_the_results": {"doubts": ["On its path the molecule comes near its periodic image, so the values include that contact.", "Its reaction energy is that of a lower form of the product, to which no way was calculated."]}}, {"equation": "HfCp(NMe₂)₃ → Hf(NMe₂)₃* + C₅H₅*", "no_result": "DFT followed it, but its top, its product or its rate was unsound, so its values are left out. As calculated it wasn't clearly faster than those that are given, though it might be."}], "notes_on_the_results": {"doubts": ["The bound molecule comes within 2.2 Å of its periodic image, so its energy includes that contact.", "The bound molecule has a bond far longer than in the gas (Hf–C, by 90%), so it's only loosely called whole. Its binding, and the barriers that count from it, are those of a molecule that has already opened or partly come apart."]}}, "Si₃N₄": {"cell": "1.16 nm², 105 atoms before the gas, 1×1 k-points and 510 eV", "doubts": ["Some of these results are doubtful; see the notes after them."], "whole_molecule": {"held_by": "1 hydrogen bond between its N and the face's H", "shortest_distances_Å": {"its N to the face's H": 2.15}, "bader_charge_of_the_bound_molecule_e": 0.0, "binding_energy_eV": {"r²SCAN+rVV10": -1.09, "rev-vdW-DF2": -0.96, "optB88-vdW": -1.28, "HSE06-D3(BJ)": -1.22, "ωB97M-V": -1.21, "spread": "0.32 eV (29%)"}, "vibrations": "calculated", "desorption": {"log10_prefactor_per_second_at_250_C": 19.2, "log10_rate_constant_per_second": {"r²SCAN+rVV10": [7.5, 9.8, 11.3], "rev-vdW-DF2": [9.1, 11.1, 12.3], "optB88-vdW": [5.3, 8.0, 9.8], "HSE06-D3(BJ)": [6.1, 8.6, 10.3], "ωB97M-V": [6.1, 8.6, 10.3], "spread": [3.8, 3.1, 2.5]}}}, "fastest_reaction_by_r²SCAN+rVV10_at_250_C": {"equation": "N–H* + HfCp(NMe₂)₃ → N–Hf(C₅H₅)(NMe₂)₂* + HNMe₂", "sort": "exchange of its NMe₂ with the face's N–H", "lengths_at_its_top_Å": {"N–H, parting": 1.25, "H–N, forming": 1.35, "Hf–N, forming": 2.56}, "barrier_eV": {"r²SCAN+rVV10": 0.61, "rev-vdW-DF2": 0.66, "optB88-vdW": 0.67, "HSE06-D3(BJ)": 0.62, "ωB97M-V": 0.67, "spread": "0.06 eV (10%)"}, "reaction_energy_with_the_by_product_in_the_gas_eV": {"r²SCAN+rVV10": -0.83, "rev-vdW-DF2": -0.72, "optB88-vdW": -0.96, "HSE06-D3(BJ)": -1.06, "ωB97M-V": -1.0, "spread": "0.34 eV (41%)"}, "desorption_barrier_of_the_by_product_eV": {"r²SCAN+rVV10": 0.34, "rev-vdW-DF2": 0.2, "optB88-vdW": 0.33, "HSE06-D3(BJ)": 0.26, "ωB97M-V": 0.4, "spread": "0.20 eV (59%)"}, "vibrations": "calculated", "log10_prefactor_per_second_at_250_C": 11.1}, "log10_rate_of_the_fastest_reaction_per_site_per_second": {"r²SCAN+rVV10": [1.5, 0.4, -0.4], "rev-vdW-DF2": [-0.6, -1.3, -1.8], "optB88-vdW": [3.0, 1.6, 0.7], "HSE06-D3(BJ)": [2.8, 1.5, 0.6], "ωB97M-V": [2.2, 1.0, 0.2], "spread": [3.6, 2.9, 2.5]}, "other_reactions": [{"equation": "N–H* + HfCp(NMe₂)₃ → N–Hf(NMe₂)₃* + CpH", "doubts": ["Some of these results are doubtful; see the notes after them."], "r²SCAN+rVV10": {"reaction_energy_with_the_by_product_in_the_gas_eV": -0.12}, "notes_on_the_results": {"doubts": ["On its path the molecule comes near its periodic image, so the values include that contact."]}}, {"equation": "HfCp(NMe₂)₃ → HfC₁₁H₂₃N₃*, with new covalent bonds", "no_result": "DFT followed it, but its top, its product or its rate was unsound, so its values are left out. As calculated it wasn't clearly faster than those that are given, though it might be."}], "notes_on_the_results": {"doubts": ["The search for poses also met a reacted state at about -1.5 eV in r²SCAN+rVV10, below the bound molecule and every product on the surface that is given. No path to it is given, so the molecule may be held more firmly than these values and rates suggest."]}}}, "inhibitor_on_the_clean_surfaces": {"W(110)": {"cell": "1.13 nm², 64 atoms before the gas, 3×3 k-points and 540 eV", "whole_molecule": {"held_by": "1 bond between its O and the face's W", "shortest_distances_Å": {"its O to the face's W": 2.17}, "bader_charge_of_the_bound_molecule_e": 0.0, "binding_energy_eV": {"r²SCAN+rVV10": -1.22, "rev-vdW-DF2": -1.04, "optB88-vdW": -1.09, "spread": "0.18 eV (15%)"}, "vibrations": "calculated", "desorption": {"log10_prefactor_per_second_at_250_C": 16.3, "log10_rate_constant_per_second": {"r²SCAN+rVV10": [3.0, 5.5, 7.2], "rev-vdW-DF2": [5.1, 7.3, 8.7], "optB88-vdW": [4.5, 6.8, 8.3], "spread": [2.1, 1.8, 1.5]}}}, "fastest_reaction_by_r²SCAN+rVV10_at_250_C": {"equation": "iPrOH → OiPr* + H*, by O–H scission", "doubts": ["Some of these results are doubtful; see the notes after them."], "sort": "scission of its O–H bond", "lengths_at_its_top_Å": {"O–H, parting": 1.18}, "bader_charge_of_the_gas's_atoms_at_its_end_e": -1.17, "barrier_eV": {"r²SCAN+rVV10": 0.28, "rev-vdW-DF2": 0.3, "optB88-vdW": 0.35, "spread": "0.07 eV (25%)"}, "top_eV": {"r²SCAN+rVV10": -0.94, "rev-vdW-DF2": -0.74, "optB88-vdW": -0.74, "spread": "0.20 eV (21%)"}, "vibrations": "calculated", "log10_prefactor_per_second_at_250_C": 12.4, "notes_on_the_results": {"doubts": ["Its reaction energy is that of a lower form of the product, to which no way was calculated."]}}, "log10_rate_of_the_fastest_reaction_per_site_per_second": {"r²SCAN+rVV10": [5.5, 5.5, 5.4], "rev-vdW-DF2": [5.5, 5.5, 5.4], "optB88-vdW": [5.5, 5.5, 5.4], "spread": [0.0, 0.0, 0.0]}, "other_reactions": [{"equation": "iPrOH → C₃H₇O* + H*, by C–H scission", "r²SCAN+rVV10": {"top_eV": -0.57}, "notes_on_the_results": {"doubts": ["A path with a saddle 0.79 eV lower was passed over, for its poorer product or its other stages."]}}]}, "Si₃N₄": {"cell": "1.16 nm², 105 atoms before the gas, 1×1 k-points and 540 eV", "whole_molecule": {"held_by": "1 hydrogen bond between its H and the face's N and 2 hydrogen bonds between its O and the face's H", "shortest_distances_Å": {"its H to the face's N": 1.92, "its O to the face's H": 1.97}, "bader_charge_of_the_bound_molecule_e": -0.03, "binding_energy_eV": {"r²SCAN+rVV10": -0.91, "rev-vdW-DF2": -0.84, "optB88-vdW": -0.95, "HSE06-D3(BJ)": -0.92, "ωB97M-V": -0.89, "spread": "0.11 eV (12%)"}, "vibrations": "calculated", "desorption": {"log10_prefactor_per_second_at_250_C": 16.9, "log10_rate_constant_per_second": {"r²SCAN+rVV10": [7.3, 9.1, 10.3], "rev-vdW-DF2": [8.0, 9.7, 10.9], "optB88-vdW": [6.8, 8.7, 10.0], "HSE06-D3(BJ)": [7.2, 9.0, 10.3], "ωB97M-V": [7.5, 9.3, 10.5], "spread": [1.2, 1.0, 0.9]}}}, "fastest_reaction_by_r²SCAN+rVV10_at_250_C": {"equation": "iPrOH → OiPr* + H*, by O–H scission, opening one of the face's Si–N bonds", "sort": "scission of its O–H bond", "lengths_at_its_top_Å": {"O–H, parting": 1.78, "N–Si, parting": 1.91, "H–N, forming": 1.03, "O–Si, forming": 2.4}, "bader_charge_of_the_gas's_atoms_at_its_end_e": -0.5, "barrier_eV": {"r²SCAN+rVV10": 1.32, "rev-vdW-DF2": 1.27, "optB88-vdW": 1.28, "HSE06-D3(BJ)": 1.4, "ωB97M-V": 1.37, "spread": "0.13 eV (10%)"}, "top_eV": {"r²SCAN+rVV10": 0.41, "rev-vdW-DF2": 0.42, "optB88-vdW": 0.33, "HSE06-D3(BJ)": 0.48, "ωB97M-V": 0.49, "spread": "0.16 eV (39%)"}, "vibrations": "calculated", "log10_prefactor_per_second_at_250_C": 11.7}, "log10_rate_of_the_fastest_reaction_per_site_per_second": {"r²SCAN+rVV10": [-5.3, -4.3, -3.9], "rev-vdW-DF2": [-5.5, -4.5, -4.7], "optB88-vdW": [-4.4, -3.5, -3.4], "HSE06-D3(BJ)": [-6.2, -5.0, -4.7], "ωB97M-V": [-6.2, -5.0, -4.3], "spread": [1.8, 1.5, 1.3]}, "other_reactions": [{"equation": "NH₂* + iPrOH → OiPr* + NH₃", "r²SCAN+rVV10": {"top_eV": 0.72, "reaction_energy_with_the_by_product_in_the_gas_eV": -0.72}}]}}, "inhibitor_layers": {"W(110)": {"form": "a layer of C₃H₇O from iPrOH, held by O–W bonds (iPrOH → C₃H₇O* + ½ H₂)", "molecules_in_the_cell": 6, "molecules_per_nm2": 4.0, "height_Å": 4.6, "bonds_to_the_face": {"O–W": {"for_each_molecule": 2.7, "mean_Å": 2.2}}, "share_of_the_face_hidden_from_above": 0.89, "widest_opening_from_above_Å": 1.3, "widest_opening_with_one_missing_Å": 2.4, "energy_of_adding_the_first_eV": {"r²SCAN+rVV10": -1.94, "rev-vdW-DF2": -1.75, "optB88-vdW": -1.84, "spread": "0.19 eV (10%)"}, "loss_by_heat": {"equation": "C₃H₇O* → C₃H₇* + O*", "doubts": ["Some of these results are doubtful; see the notes after them."], "top_eV": {"r²SCAN+rVV10": 0.58, "rev-vdW-DF2": 0.64, "optB88-vdW": 0.63, "spread": "0.06 eV (10%)"}, "reaction_energy_eV": {"r²SCAN+rVV10": -0.84, "rev-vdW-DF2": -0.67, "optB88-vdW": -0.61, "spread": "0.23 eV (27%)"}, "vibrations": "estimated", "log10_rate_of_crossing_its_top_per_molecule_per_second": {"r²SCAN+rVV10": [6.0, 7.4, 8.4], "rev-vdW-DF2": [5.3, 6.9, 7.9], "optB88-vdW": [5.4, 6.9, 8.0], "spread": [0.7, 0.5, 0.5]}, "notes_on_the_results": {"doubts": ["Its top has no imaginary vibration among the atoms that were moved, so it's very flat, or needs more of the face to move.", "Its saddle is DFT's version of a proposed path's top, and wasn't joined to the reactants and the product, so a higher one may lie on the way.", "In C₃H₇O* → C₃H₇* + O* nothing was followed to the gas. Its products were reached by no joined path, and may still lie far above their lowest places. So the molecule may decompose nearly as fast as it crosses that top.", "The layer is crowded, in that its weakest molecule gains 0.8 eV less than a lone one in r²SCAN+rVV10. Any one molecule's loss can relieve that, so a fast loss may only thin the layer."]}}, "loss_by_H₂O": {"equation": "C₃H₇O* + H₂O → iPrOH + OH*", "doubts": ["Some of these results are doubtful; see the notes after them."], "top_eV": {"r²SCAN+rVV10": -0.28, "rev-vdW-DF2": -0.22, "optB88-vdW": -0.27, "spread": "0.06 eV (21%)"}, "note": "In r²SCAN+rVV10 its top is crossed far faster than this, and the rate is set by the escape of what leaves.", "reaction_energy_with_the_by_product_adsorbed_eV": {"r²SCAN+rVV10": -0.37, "rev-vdW-DF2": -0.31, "optB88-vdW": -0.37, "spread": "0.06 eV (16%)"}, "reaction_energy_with_the_by_product_in_the_gas_eV": {"r²SCAN+rVV10": 0.71, "rev-vdW-DF2": 0.62}, "the_same_with_the_product_settled_to_a_lower_form_which_the_rates_do_not_use_eV": {"r²SCAN+rVV10": 0.38, "rev-vdW-DF2": 0.35, "optB88-vdW": 0.47, "spread": "0.12 eV (32%)"}, "vibrations": "calculated", "notes_on_the_results": {"doubts": ["This is of H₂O's binding. The face has rearranged under the bound molecule, in that 1 of its W–O bonds parted. The binding includes that, and no barrier to it was searched for.", "The layer is crowded, in that its weakest molecule gains 0.8 eV less than a lone one in r²SCAN+rVV10. Any one molecule's loss can relieve that, so a fast loss may only thin the layer."]}}}, "Si₃N₄": {"form": "a layer of C₃H₇O and H from iPrOH, held by O–Si bonds, in which each molecule has opened one of the face's own bonds (iPrOH → C₃H₇O* + H*)", "doubts": ["Some of these results are doubtful; see the notes after them."], "molecules_in_the_cell": 2, "molecules_per_nm2": 1.7, "height_Å": 3.8, "bonds_to_the_face": {"O–Si": {"for_each_molecule": 1.0, "mean_Å": 1.65}}, "share_of_the_face_hidden_from_above": 0.41, "widest_opening_from_above_Å": 6.1, "widest_opening_with_one_missing_Å": 8.3, "face's_protons_left_in_the_cell": {"N–H": 17}, "energy_of_adding_the_first_eV": {"r²SCAN+rVV10": -1.88, "rev-vdW-DF2": -1.7, "optB88-vdW": -1.87, "HSE06-D3(BJ)": -1.83, "ωB97M-V": -1.88, "spread": "0.18 eV (10%)"}, "notes_on_the_results": {"doubts": ["By r²SCAN+rVV10 this form wouldn't be taken up in 100 s at 100 Pa and then stay for a second, between 100 and 300 °C, so the layer may not form.", "The layer that we call full hides 41% of the face, not counting the face's own groups, and has an opening 6.1 Å wide. One more molecule can be added, and only our criterion on its energy stops the layer there.", "Its first molecule's energy is -1.88 eV in r²SCAN+rVV10, where the separate calculation of its reactions on the clean face gave -1.16, at another site or in another pose or cell."]}}}, "precursor_on_a_full_layer": {"W(110)": {"note": "These take the layer as given, though r²SCAN+rVV10 doesn't show it to stay at 150 or 250 or 350 °C.", "cell": "1.48 nm², with 150 atoms in the slab and its layer, 2×2 k-points and a cutoff of 540 eV", "not_searched": ["The clean face's reaction HfCp(NMe₂)₃ → Hf(NMe₂)₃* + C₅H₅* wasn't searched here."], "whole_molecule": {"held_by": "no bond or hydrogen bond, going by distances", "shortest_distances_Å": {"its N to an inhibitor's H": 2.55}, "height_of_its_Hf_above_the_undisturbed_layer's_highest_heavy_atom_Å": 3.9, "bader_charge_of_the_bound_molecule_e": 0.01, "binding_energy_eV": {"r²SCAN+rVV10": -0.79, "rev-vdW-DF2": -0.66, "optB88-vdW": -0.95, "spread": "0.29 eV (37%)"}, "vibrations": "estimated", "desorption": {"log10_prefactor_per_second_at_250_C": 19.1, "log10_rate_constant_per_second": {"r²SCAN+rVV10": [11.0, 12.6, "at once"], "rev-vdW-DF2": [12.5, "at once", "at once"], "optB88-vdW": [9.1, 11.0, 12.3], "spread": [3.4, null, null]}}}, "fastest_reaction_by_r²SCAN+rVV10_at_250_C": {"equation": "HfCp(NMe₂)₃ → C₁₁H₂₂HfN₃* + H*, by C–H scission", "doubts": ["Some of these results are doubtful; see the notes after them."], "sort": "scission of one of its C–H bonds", "lengths_at_its_top_Å": {"C–H, parting": 1.76}, "barrier_eV": {"r²SCAN+rVV10": 1.77, "rev-vdW-DF2": 2.06, "optB88-vdW": 2.22, "spread": "0.45 eV (25%)"}, "top_eV": {"r²SCAN+rVV10": 0.98, "rev-vdW-DF2": 1.39, "optB88-vdW": 1.27, "spread": "0.41 eV (42%)"}, "reaction_energy_eV": {"r²SCAN+rVV10": 0.46, "rev-vdW-DF2": 0.9, "optB88-vdW": 0.76, "spread": "0.44 eV (96%)"}, "vibrations": "estimated", "log10_prefactor_per_second_at_250_C": 10.1, "notes_on_the_results": {"doubts": ["By r²SCAN+rVV10 at 250 °C its H could return within a second, so its rate holds only if that H is carried off."]}}, "log10_rate_of_the_fastest_reaction_per_site_per_second": {"r²SCAN+rVV10": [-15.2, -13.3, -12.0], "rev-vdW-DF2": [-20.2, -17.3, -15.4], "optB88-vdW": [-18.7, -16.1, -14.3], "spread": [5.0, 4.0, 3.4]}, "other_reactions": [{"equation": "HfCp(NMe₂)₃ → Hf(C₅H₅)(NMe₂)₂* + NMe₂*", "doubts": ["Some of these results are doubtful; see the notes after them."], "r²SCAN+rVV10": {"top_eV": 2.34, "reaction_energy_eV": 1.06}, "notes_on_the_results": {"doubts": ["Its product has a HfC₉H₁₇N₂ with no bond to the face or the layer. Whether that would stay wasn't calculated."]}}]}, "Si₃N₄": "It wasn't calculated, since this layer isn't shown to stay at any of these temperatures, by any of the methods."}, "precursor_on_a_layer_with_one_molecule_missing": {"W(110)": {"note": "These take the layer as given, though r²SCAN+rVV10 doesn't show it to stay at 150 or 250 or 350 °C.", "cell": "1.48 nm², with 139 atoms in the slab and its layer, 2×2 k-points and a cutoff of 540 eV", "not_searched": ["The clean face's reaction HfCp(NMe₂)₃ → Hf(NMe₂)₃* + C₅H₅* wasn't searched here."], "whole_molecule": {"held_by": "no bond or hydrogen bond, going by distances", "shortest_distances_Å": {"its Hf to an inhibitor's H": 3.0}, "height_of_its_Hf_above_the_undisturbed_layer's_highest_heavy_atom_Å": 3.2, "bader_charge_of_the_bound_molecule_e": 0.01, "binding_energy_eV": {"r²SCAN+rVV10": -0.76, "rev-vdW-DF2": -0.63, "optB88-vdW": -0.93, "spread": "0.30 eV (39%)"}, "vibrations": "estimated", "desorption": {"log10_prefactor_per_second_at_250_C": 19.1, "log10_rate_constant_per_second": {"r²SCAN+rVV10": [11.4, 12.9, "at once"], "rev-vdW-DF2": ["at once", "at once", "at once"], "optB88-vdW": [9.4, 11.2, 12.5]}}}, "fastest_reaction_by_r²SCAN+rVV10_at_250_C": {"equation": "HfCp(NMe₂)₃ → C₁₁H₂₂HfN₃* + H*, by C–H scission", "doubts": ["Some of these results are doubtful; see the notes after them."], "sort": "scission of one of its C–H bonds", "lengths_at_its_top_Å": {"C–H, parting": 1.57}, "barrier_eV": {"r²SCAN+rVV10": 1.0, "rev-vdW-DF2": 1.13, "optB88-vdW": 1.18, "spread": "0.18 eV (18%)"}, "reaction_energy_eV": {"r²SCAN+rVV10": -0.38, "rev-vdW-DF2": -0.02, "optB88-vdW": -0.26, "spread": "0.36 eV (95%)"}, "vibrations": "estimated", "log10_prefactor_per_second_at_250_C": 11.7, "notes_on_the_results": {"doubts": ["By r²SCAN+rVV10 at 250 °C its H could return within a second, so its rate holds only if that H is carried off.", "Its saddle wasn't followed down to the reactants and the products."]}}, "log10_rate_of_the_fastest_reaction_per_site_per_second": {"r²SCAN+rVV10": [-4.9, -4.6, -4.4], "rev-vdW-DF2": [-8.1, -7.2, -6.6], "optB88-vdW": [-5.0, -4.7, -4.5], "spread": [3.2, 2.6, 2.2]}, "other_reactions": [{"equation": "HfCp(NMe₂)₃ → Hf(C₅H₅)(NMe₂)₂* + NMe₂*", "doubts": ["Some of these results are doubtful; see the notes after them."], "r²SCAN+rVV10": {"reaction_energy_eV": 0.73}, "notes_on_the_results": {"doubts": ["At 250 °C its product mostly falls back.", "Its saddle wasn't followed down to the reactants and the products.", "Its product has a HfC₉H₁₇N₂ with no bond to the face or the layer. Whether that would stay wasn't calculated.", "The search moved inhibitors by up to 1.8 Å across the face, and the energies include that. No barrier to those moves was calculated, so the layer may block more than this shows."]}}]}, "Si₃N₄": "It wasn't calculated, since this layer isn't shown to stay at any of these temperatures, by any of the methods."}, "comparison": {"about": "These are calculated steps on ideal slabs, and no forecast of whether or where a film grows, even where the methods agree. A rule that we built on such steps called 22 of 50 published cases of selective deposition rightly (44%), where always saying “no selectivity” gets 25. What follows comes from the same states as the rates above. The precursor's uptake is how often an empty site gains it for at least a second. Where the bound molecule stays that long, every collision is assumed to count, less any that a calculated saddle before that state turns back. Otherwise it's the collisions times the chance of its likeliest reaction that leaves its central atom there. It has a range where a product can fall back or carry that atom off, or where the whole molecule, if it ignored its neighbours, would fill most sites but leaves within a second, as the further step that uses that state up takes a second or no time. Where r²SCAN+rVV10 has a by-product leave within that second, its calculated exit is the further step, and gives no range. By our own criterion the inhibitor stays where a lone molecule takes the layer's form within 100 s at 100 Pa, and then can't return to the gas within a second. A form that loses an H to a metal, or an acidic one to a bare metallic nitride's N or a metal's adsorbed O (whose hop to the metal is assumed), stays instead unless it's over 0.2 eV uphill in free energy, with that H adsorbed or gone as H₂ at 0.1 Pa, and always where we lack the H's energy. The layer is then taken to be complete, unless heat removes one of its molecules, or takes one over the top of a scission on a metal (other than a β hydrogen's), within a second, which may only thin it, and the precursor then has no rate. Nor has it where a form that wouldn't last crosses such a top, or loses one of two fragments other than H, sooner than it returns to the gas. Otherwise, where no form stays the surface is taken to be clean, though a few molecules may still break there, and where only another form does, whose layer wasn't calculated, the precursor has no rate. A layer is full by our own cut-off on what a further molecule gains, and a missing molecule's site is as it was before the inhibitor came. Further bonds, cross-links and reactions of a molecule's leftover ligands are left out, and only a few sorts of loss were searched. A form that has given off a by-product is assumed not to return, though on a hydroxylated oxide it might, by taking a neighbouring OH's proton.", "the_inhibitor's_fate": {"W(110)": {"r²SCAN+rVV10": ["thins or decomposes", "thins or decomposes", "thins or decomposes"], "rev-vdW-DF2": ["thins or decomposes", "thins or decomposes", "thins or decomposes"], "optB88-vdW": ["thins or decomposes", "thins or decomposes", "thins or decomposes"]}, "Si₃N₄": {"r²SCAN+rVV10": ["doesn't stay by the paths that were found", "doesn't stay by the paths that were found", "doesn't stay by the paths that were found"], "rev-vdW-DF2": ["doesn't stay by the paths that were found", "doesn't stay by the paths that were found", "doesn't stay by the paths that were found"], "optB88-vdW": ["doesn't stay by the paths that were found", "doesn't stay by the paths that were found", "doesn't stay by the paths that were found"], "HSE06-D3(BJ)": ["doesn't stay by the paths that were found", "doesn't stay by the paths that were found", "doesn't stay by the paths that were found"], "ωB97M-V": ["doesn't stay by the paths that were found", "doesn't stay by the paths that were found", "doesn't stay by the paths that were found"]}}, "log10_of_the_precursor's_uptake_on_W(110)_over_that_on_Si₃N₄": {"without the inhibitor": {"r²SCAN+rVV10": [2.6, 3.7, 4.4], "rev-vdW-DF2": [4.7, 5.4, 5.8], "optB88-vdW": [1.1, 2.4, 3.3], "spread": [3.6, 3.0, 2.5]}}, "at_250_C": {"without the inhibitor": "By r²SCAN+rVV10, on W(110) the precursor binds by 4.5 eV and stays, and is assumed to be taken up at every collision, which is an upper limit, as any barrier on its way in is left out. On W(110) its bound state already has a bond far longer than in the gas, and so is partly reacted. On Si₃N₄ the precursor is taken up by reacting (N–H* + HfCp(NMe₂)₃ → N–Hf(C₅H₅)(NMe₂)₂* + HNMe₂), at about 10^0 s⁻¹. On Si₃N₄ a reaction whose path wasn't found could be faster. Its calculated uptake is at least tenfold faster on W(110) by all 3 methods. It's over 1 s⁻¹ on both by r²SCAN+rVV10 and optB88-vdW."}}, "run_times": {"about": "Measured hours of all the calculations that this pair draws on, most of which other records share. A card is a GPU.", "programs": ["dft", "dft", "PET-MAD-S 1.6.0", "simple-dftd3 1.7"], "r²SCAN+rVV10": {"core_hours": 2639.98, "card_hours": 0.26}, "rev-vdW-DF2": {"core_hours": 262.68}, "optB88-vdW": {"core_hours": 285.84}, "HSE06-D3(BJ)": {"core_hours": 5.95, "card_hours": 0.1}, "ωB97M-V": {"core_hours": 13.18, "card_hours": 0.16}, "searches, and other runs": {"core_hours": 678.69, "card_hours": 0.28}}}